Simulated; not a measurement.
{"series": "The ions of M(CO)4(thf), in the gas", "what_changes": "the central atom, M", "about": "These values are gathered from the members' own records, and the series may have further members that aren't given here. A pair of members is compared in the methods that have both. The methods disagree on it if two put it in opposite orders, each by more than any stated margin, and it's otherwise too close to tell if one is within that margin. Signs are counted likewise. A percentage is null where the mean size is within the margin. Agreement between methods doesn't show that they're right.", "quantities": [{"quantity": "the vertical ionisation energy, in eV", "methods_and_checks": ["Single points in PySCF, in a triple-zeta basis with diffuse functions (quadruple zeta for CCSD(T)), on ωB97X-D3(BJ) structures, with a shared spin–orbit shift and, unless the value is vertical, zero-point energy. A member may never have been made. The check that follows covers only the members that are marked as within it. On 24 measured vertical ionisation energies of transition metals' compounds (d⁰ and d¹⁰ halides and oxides, metallocenes and two carbonyls), ωB97M-V is off by a mean of 0.22 eV (2.3%), which passes the limit of 5% that was set beforehand, as do its trends."], "members": [{"member": "W(CO)4(thf)", "ωB97M-V": 7.05, "PBE0-D3(BJ)": 7.29, "r²SCAN-D4": 7.36, "B2GP-PLYP-D3(BJ)": 7.4}, {"member": "Ru(CO)4(thf)", "ωB97M-V": 7.51, "PBE0-D3(BJ)": 7.63, "r²SCAN-D4": 7.7, "B2GP-PLYP-D3(BJ)": 7.87}], "agreement": {"margin": 0.05, "all methods": {"on_each_member's_sign": {"agree": 2, "disagree": 0}, "on_each_pair's_order": {"agree": 1, "disagree": 0}}, "PBE0-D3(BJ) against ωB97M-V": {"on_each_member's_sign": {"agree": 2, "disagree": 0}, "on_each_pair's_order": {"agree": 1, "disagree": 0}, "mean_difference": 0.18, "mean_absolute_difference_as_percent_of_the_mean_size": 2.5, "mean_absolute_difference_in_changes_between_members_as_percent_of_their_mean_size": 26.1}, "r²SCAN-D4 against ωB97M-V": {"on_each_member's_sign": {"agree": 2, "disagree": 0}, "on_each_pair's_order": {"agree": 1, "disagree": 0}, "mean_difference": 0.25, "mean_absolute_difference_as_percent_of_the_mean_size": 3.4, "mean_absolute_difference_in_changes_between_members_as_percent_of_their_mean_size": 26.1}, "B2GP-PLYP-D3(BJ) against ωB97M-V": {"on_each_member's_sign": {"agree": 2, "disagree": 0}, "on_each_pair's_order": {"agree": 1, "disagree": 0}, "mean_difference": 0.355, "mean_absolute_difference_as_percent_of_the_mean_size": 4.9, "mean_absolute_difference_in_changes_between_members_as_percent_of_their_mean_size": 2.2}}}, {"quantity": "the adiabatic ionisation energy, in eV", "methods_and_checks": ["Single points in PySCF, in a triple-zeta basis with diffuse functions (quadruple zeta for CCSD(T)), on ωB97X-D3(BJ) structures, with a shared spin–orbit shift and, unless the value is vertical, zero-point energy. A member may never have been made. Each ion has the lowest form that any start reached. Other isomers weren't searched for, and may lie lower. The check that follows covers only the members that are marked as within it. On 23 measured adiabatic ionisation energies of transition metals' compounds (small oxides, carbonyls, Cp compounds and three monofluorides), ωB97M-V is off by a mean of 0.22 eV (2.9%), which passes the limit of 5% that was set beforehand, as do its trends."], "members": [{"member": "W(CO)4(thf)", "note": "ωB97M-V lies 0.33 eV outside the other functionals' range for this value, so the main value is unsure. In smaller compounds of transition metals where it did so, CCSD(T) usually lay towards the others.", "ωB97M-V": 6.79, "PBE0-D3(BJ)": 7.12, "r²SCAN-D4": 7.22, "B2GP-PLYP-D3(BJ)": 7.22}, {"member": "Ru(CO)4(thf)", "ωB97M-V": 6.48, "PBE0-D3(BJ)": 6.65, "r²SCAN-D4": 6.8, "B2GP-PLYP-D3(BJ)": 6.89}], "agreement": {"margin": 0.05, "all methods": {"on_each_member's_sign": {"agree": 2, "disagree": 0}, "on_each_pair's_order": {"agree": 1, "disagree": 0}}, "PBE0-D3(BJ) against ωB97M-V": {"on_each_member's_sign": {"agree": 2, "disagree": 0}, "on_each_pair's_order": {"agree": 1, "disagree": 0}, "mean_difference": 0.25, "mean_absolute_difference_as_percent_of_the_mean_size": 3.8, "mean_absolute_difference_in_changes_between_members_as_percent_of_their_mean_size": 51.6}, "r²SCAN-D4 against ωB97M-V": {"on_each_member's_sign": {"agree": 2, "disagree": 0}, "on_each_pair's_order": {"agree": 1, "disagree": 0}, "mean_difference": 0.375, "mean_absolute_difference_as_percent_of_the_mean_size": 5.7, "mean_absolute_difference_in_changes_between_members_as_percent_of_their_mean_size": 35.5}, "B2GP-PLYP-D3(BJ) against ωB97M-V": {"on_each_member's_sign": {"agree": 2, "disagree": 0}, "on_each_pair's_order": {"agree": 1, "disagree": 0}, "mean_difference": 0.42, "mean_absolute_difference_as_percent_of_the_mean_size": 6.3, "mean_absolute_difference_in_changes_between_members_as_percent_of_their_mean_size": 6.5}}}, {"quantity": "the adiabatic electron affinity, in eV", "methods_and_checks": ["Single points in PySCF, in a triple-zeta basis with diffuse functions (quadruple zeta for CCSD(T)), on ωB97X-D3(BJ) structures, with a shared spin–orbit shift and, unless the value is vertical, zero-point energy. A member may never have been made. Each ion has the lowest form that any start reached. Other isomers weren't searched for, and may lie lower. The check that follows covers only the members that are marked as within it. On 36 measured adiabatic electron affinities of transition metals' compounds (mostly oxides and carbonyls, with only two halides), ωB97M-V is off by a mean of 0.20 eV (9.8%), which passes the limit of 12% that was set beforehand, as do its trends."], "members": [{"member": "W(CO)4(thf)", "ωB97M-V": 0.99, "PBE0-D3(BJ)": 1.15, "r²SCAN-D4": 1.28, "B2GP-PLYP-D3(BJ)": 1.03}, {"member": "Ru(CO)4(thf)", "note": "Ru(CO)4(thf)⁻ has 1 stretched or broken Ru–O bond (5.32 Å). Without the long bond, its pieces are C4O4Ru (Hirshfeld charge -0.92) and C4H8O (Hirshfeld charge -0.08). So this value isn't comparable with an intact ion's.", "ωB97M-V": 1.34, "PBE0-D3(BJ)": 1.62, "r²SCAN-D4": 1.72, "B2GP-PLYP-D3(BJ)": 1.59}], "agreement": {"margin": 0.05, "all methods": {"on_each_member's_sign": {"agree": 2, "disagree": 0}, "on_each_pair's_order": {"agree": 1, "disagree": 0}}, "PBE0-D3(BJ) against ωB97M-V": {"on_each_member's_sign": {"agree": 2, "disagree": 0}, "on_each_pair's_order": {"agree": 1, "disagree": 0}, "mean_difference": 0.22, "mean_absolute_difference_as_percent_of_the_mean_size": 18.9, "mean_absolute_difference_in_changes_between_members_as_percent_of_their_mean_size": 34.3}, "r²SCAN-D4 against ωB97M-V": {"on_each_member's_sign": {"agree": 2, "disagree": 0}, "on_each_pair's_order": {"agree": 1, "disagree": 0}, "mean_difference": 0.335, "mean_absolute_difference_as_percent_of_the_mean_size": 28.8, "mean_absolute_difference_in_changes_between_members_as_percent_of_their_mean_size": 25.7}, "B2GP-PLYP-D3(BJ) against ωB97M-V": {"on_each_member's_sign": {"agree": 2, "disagree": 0}, "on_each_pair's_order": {"agree": 1, "disagree": 0}, "mean_difference": 0.145, "mean_absolute_difference_as_percent_of_the_mean_size": 12.4, "mean_absolute_difference_in_changes_between_members_as_percent_of_their_mean_size": 60.0}}}, {"quantity": "the peak of the total cross section for ionisation by electrons, in Å²", "methods_and_checks": ["The binary-encounter-Bethe (BEB) model, on PySCF's Hartree–Fock orbitals with its threshold moved to DFT's ionisation energy, or on G₀W₀'s levels from ωB97X-D3(BJ). Both have core potentials beyond Ne. On 1 measured peak cross section of a transition metal's compound, BEB on Hartree–Fock's levels is off by 0.30 Å² (2.0%), but that is too few to judge."], "members": [{"member": "W(CO)4(thf)", "BEB on Hartree–Fock's levels": 26.9, "BEB on G₀W₀'s levels": 31.6}, {"member": "Ru(CO)4(thf)", "BEB on Hartree–Fock's levels": 26.0, "BEB on G₀W₀'s levels": 30.9}], "agreement": {"BEB on G₀W₀'s levels against BEB on Hartree–Fock's levels": {"on_each_member's_sign": {"agree": 2, "disagree": 0}, "on_each_pair's_order": {"agree": 1, "disagree": 0}, "mean_difference": 4.8, "mean_absolute_difference_as_percent_of_the_mean_size": 18.1, "mean_absolute_difference_in_changes_between_members_as_percent_of_their_mean_size": 22.2}}}, {"quantity": "the mean static electronic polarisability, in Å³", "methods_and_checks": ["ωB97M-V without its VV10 term, in PySCF, with all electrons in x2c-TZVPPall and diffuse functions. The polarisability is the electronic part alone, from the dipole in small static fields. The check that follows covers only the members that are marked as within it. On 16 measured polarisabilities (of hydrides, halides, three metallocenes and OsO4), ωB97M-V is off by a mean of 0.31 Å³ (3.6%), which passes the limit of 6% that was set beforehand, as do its trends."], "members": [{"member": "W(CO)4(thf)", "ωB97M-V": 24.3}, {"member": "Ru(CO)4(thf)", "ωB97M-V": 22.0}]}]}